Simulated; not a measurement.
{"formula": "PtBe5", "space_group": "F-43m", "property": "band gap", "method": {"name": "HSE06, without phonons or spin–orbit coupling, but for the values that name the coupling", "program": "dft", "known_error": "In our tests on nine compounds of Pd, Pt or Ir without moments, none an oxide, fluoride or chloride, HSE06 missed the measured gap by 0.3 eV on average, either way."}, "notes": ["HSE06's band edges were sought on its k-mesh, at points where the ground state's bands lie at or near their edges, and where its own levels pointed to a narrower gap. So a place that symmetry doesn't fix is usually taken from those bands, and is only rough.", "The change that spin–orbit coupling makes to the gap is from HSE06 made self-consistent with it.", "Coordinates of k are in the reciprocal axes of the conventional cell."], "values": {"band_gap_eV": 0.33, "gap_type": "indirect", "valence_top_at": "near k = (0.27, 0.27, 0)", "conduction_bottom_at": "X", "least_direct_gap_eV": 1.07, "least_direct_gap_at": "W", "band_gap_with_spin_orbit_eV": 0.32, "least_direct_gap_with_spin_orbit_eV": 0.97}, "structure": {"cell": {"a": 5.961}, "sites": [["Pt", "4a", 0, 0, 0], ["Be", "4c", 0.25, 0.25, 0.25], ["Be", "16e", 0.6245, 0.6245, 0.6245]], "relaxed_in": "r²SCAN", "starting_structure": "a calculated one from the Materials Project"}, "ground_state": {"method": "r²SCAN", "program": "dft", "energy_above_hull_meV_per_atom": 0, "band_gap_eV": 0.12, "band_gap_with_spin_orbit_eV": 0.08, "magnetic_order": "none"}, "run_times": {"this_property": ["HSE06 single point with band energies, 2 runs (6 atoms): 6 s (4×4×4 k-mesh, bands at 1 k-point) and 11 s (7×7×7 k-mesh, bands at 3 k-points) on 16 vCPUs (AMD EPYC).", "HSE06+SOC single point with band energies (6 atoms, 4×4×4 k-mesh, bands at 1 k-point): 16 s on 16 vCPUs (AMD EPYC).", "Together these used 8.8 vCPU-minutes."]}}